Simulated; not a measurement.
{"formula": "Sr2Au3SnGe4", "space_group": "P-4m2", "property": "relaxed structure and formation energy", "method": {"name": "r²SCAN", "program": "our DFT code", "known_error": "On alloys and other crystals with few anions or none in our tests, it missed measured formation enthalpies by 0.05 eV per atom and volumes by 1.5% on average. Its competing phases and elements may have used any of our builds. Put on one zero, their energies agreed within 0.13 meV per atom in nine of ten, but about one magnetic run in fifty ended in another state."}, "notes": ["A learned potential took the relaxation's first steps, and DFT finished it. No distortion of lower symmetry was looked for, except any that an order of spins or orbitals brings, so the crystal may be unstable against one.", "The values with spin–orbit coupling rest on a further run, with no atom moved. All the others leave it out. In our tests on six compounds, our DFT code and VASP differed by 0.01 eV per atom on average in the coupling's effect on the formation energy.", "The hull is built from a list of measured and predicted phases of these elements, in the same method. Most of those were relaxed by a learned potential and then loosely by DFT, which in a few left the potential's cell as it was.", "In our tests the cohesive energies of 22 transition metals missed by 0.4 eV per atom on average, and a compound carries its elements' errors in proportion.", "The states at the Fermi level are averaged over about 0.1 eV.", "A label such as Au1 counts that element's sites, in the structure's order.", "The formation energy is relative to fcc Sr (ferromagnetic in r²SCAN, unlike the real metal; the moments lower that metal by about 8 meV per Sr atom), fcc Au, grey Sn and diamond Ge.", "Our list of phases has no other structure of this formula, so none was compared.", "r²SCAN puts grey tin, the reference for Sn, about 0.1 eV per atom too far below white tin, the metal (against the real difference in Mehl et al., arXiv:2010.07168). So a metal's formation energy can be about 0.1 eV too high for each Sn atom, as our fit to measured intermetallics also finds, with a wide scatter. That changes its energy above the hull only where elemental Sn is a competing phase."], "values": {"formation_energy_eV_per_atom": -0.447, "energy_above_hull_meV_per_atom": 60, "cohesive_energy_eV_per_atom": 3.71, "band_gap_eV": 0.0, "states_at_fermi_level_per_eV_per_atom": 0.31, "unenhanced_sommerfeld_coefficient_mJ_per_K2_per_mol_of_atoms": 0.72, "density_g_per_cm3": 8.68, "volume_Å3_per_atom": 22.49, "magnetic_order": "none", "formation_energy_with_spin_orbit_eV_per_atom": -0.46, "band_gap_with_spin_orbit_eV": 0.0, "states_at_fermi_level_with_spin_orbit_per_eV_per_atom": 0.29, "dimensions_of_bonding": 3, "is_polar": false, "nearest_neighbours_Å": {"Au–Ge": 2.52, "Sn–Ge": 2.76, "Sr–Ge": 3.44}, "neighbours": {"Sr": "8 Ge (4 at 3.44 and 4 at 3.47 Å), 6 Au (4 at 3.45 and 2 at 3.64 Å) and 2 Sn at 3.64 Å", "Au1": "4 Ge at 2.76 Å, 4 Sn at 3.22 Å and 4 Sr at 3.64 Å", "Au2": "5 Ge (1 at 2.52 and 4 at 2.64 Å) and 4 Sr at 3.45 Å", "Sn": "4 Ge at 2.76 Å, 4 Au at 3.22 Å and 4 Sr at 3.64 Å", "Ge1 and Ge2": "4 Au at 2.64 Å, 4 Ge at 3.22 Å and 4 Sr at 3.44 Å", "Ge3": "3 Au (1 at 2.52 and 2 at 2.76 Å), 2 Sn at 2.76 Å and 4 Sr at 3.47 Å"}, "lowest_mixture_of_other_formulas": [{"formula": "SrAu2SnGe", "space_group": "P4/nmm", "share_of_atoms": 0.5, "formation_energy_eV_per_atom": -0.554, "structure_is_from": "OQMD"}, {"formula": "Sr2AuGe3", "space_group": "Fmmm", "share_of_atoms": 0.2, "formation_energy_eV_per_atom": -0.722, "structure_is_from": "OQMD"}, {"formula": "SrAu2Ge2", "space_group": "I4/mmm", "share_of_atoms": 0.167, "formation_energy_eV_per_atom": -0.514, "structure_is_from": "the Materials Project"}, {"formula": "Ge", "share_of_atoms": 0.133}], "energy_above_that_mixture_meV_per_atom": 60}, "structure": {"cell": {"a": 4.552, "c": 10.855}, "sites": [["Sr", "2g", 0, 0.5, 0.2622], ["Au", "1a", 0, 0, 0], ["Au", "2g", 0, 0.5, 0.6238], ["Sn", "1b", 0.5, 0.5, 0], ["Ge", "1c", 0.5, 0.5, 0.5], ["Ge", "1d", 0, 0, 0.5], ["Ge", "2g", 0, 0.5, 0.8564]], "relaxed_in": "r²SCAN", "before_relaxation": {"source": "a calculated one from the Alexandria database", "space_group": "P-4m2", "cell": {"a": 4.584, "c": 11.058}, "sites": [["Sr", "2g", 0, 0.5, 0.2611], ["Au", "1a", 0, 0, 0], ["Au", "2g", 0, 0.5, 0.6259], ["Sn", "1b", 0.5, 0.5, 0], ["Ge", "1c", 0.5, 0.5, 0.5], ["Ge", "1d", 0, 0, 0.5], ["Ge", "2g", 0, 0.5, 0.8562]]}}, "notes_on_the_results": {"notes": ["No lower state came from starting with parallel spins."]}, "run_times": {"relaxation_and_ground_state": ["The learned potential PET-MAD, first guess at the structure, which DFT may not use (10 atoms): 12 s on 4 vCPUs (Intel Xeon).", "Our DFT code, r²SCAN single point, 5 runs (10 atoms): from 12 s (144 k-points, light settings) to 26 s (384 k-points) on 4 vCPUs (AMD EPYC), summing to 97 s.", "Our DFT code, r²SCAN relaxation (10 atoms, 192 k-points, 5 steps): 13 s on 16 vCPUs (AMD EPYC).", "Our DFT code, r²SCAN single point with band energies (10 atoms, 196 k-points, bands at 121 k-points): 18 s on 16 vCPUs (AMD EPYC).", "Our DFT code, r²SCAN single point with density of states (10 atoms, 147 k-points, 1,176-point k-mesh for the density of states): 17 s on 16 vCPUs (AMD EPYC).", "Our DFT code, r²SCAN+SOC single point with density of states (10 atoms, 147 k-points, 1,176-point k-mesh for the density of states): 54 s on 16 vCPUs (AMD EPYC).", "Together these used 34 vCPU-minutes."]}}